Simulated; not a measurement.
{"step": "HN(CH3)2* → CH3NHCH2* + H*", "face": "Cu(111)", "about": "Part of a network of reactions for the thermal atomic layer deposition of Cu on itself. The slab was cut from the crystal at rev-vdW-DF2's lattice (a = 3.608 Å), and is 6.2 Å thick, with its lowest 50% of atoms held. In rev-vdW-DF2's tests of this slab with Cl, CO and an adatom, a finer k-mesh than the energies' moved an energy of adsorption by up to 0.02 eV (1.4%), a wider cell (where the site was the same) by 0.03 eV (2.2%), and more held layers by 0.04 eV (3.0%), where the percentages are of those energies' mean size.", "method": "Plane-wave PAW DFT in our DFT code. rev-vdW-DF2 made the structures and vibrations, from starts that learned potentials proposed, and r²SCAN+rVV10, optB88-vdW and RPBE are single points on those structures. optB88-vdW is close kin to rev-vdW-DF2, so their agreement shows little, and RPBE has no dispersion, so it binds large fragments too weakly. A star marks what is adsorbed. Each fragment is alone in its cell on a clean face, where a film that grows is crowded and rough. Energies are electronic, with no zero-point energy unless they say so. The slab is Cu64, with its lowest 32 atoms held, in a cell of 0.90 nm² by 22.5 Å, with a dipole correction. Its k-mesh is 2×2 shifted for structures and 4×4 shifted for energies, which are extrapolated from a Gaussian smearing of 0.2 eV. Each energy had a search for lower electronic states. rev-vdW-DF2's also tested for a magnet, and the other methods have spin only where it found one. Wavenumbers are with the slab held still, so by the reduced mass the stretch of a bond to one of its atoms is too low, by up to about half where that atom is much the lighter. Reactants and products are each at their lowest found, and apart, from runs that aren't among those timed here. Free molecules and solids were relaxed in rev-vdW-DF2 too, in cells and meshes of their own, and each method has one cutoff for them and the slab. Atoms count as bonded within 1.22 times the sum of their covalent radii plus 0.1 Å, and hollows of different stacking aren't told apart.", "search": "The learned potential PET-MAD began 18 scans and 40 guesses with the bonds half made, and refined the lowest, which it also tried at 24 other places. Another learned potential climbed from 32 copies of the lowest tops. DFT tried 4 of the lowest paths, and a lower one may exist. Moves between sites and conformers are taken to be faster than the step. One calculator jumped between all these structures, which is the likely cause of any warning on its trajectory's energy.", "known_errors": ["Against 15 barriers of small molecules on Ru, Rh, Ir and NiAl, derived from measurements (three are those of functionals that match molecular beams, one of them RPBE), the mean absolute error was 0.41 eV (46% of the mean size) in rev-vdW-DF2, 0.50 (55%) in r²SCAN+rVV10, 0.35 (39%) in optB88-vdW and 0.16 (18%) in RPBE. On average rev-vdW-DF2 put the 7 from the gas 0.56 eV (77%) too low, the 5 splittings on the surface 0.29 eV (31%) too low and the 3 recombinations 0.28 eV (22%) too high. In rev-vdW-DF2, 29 differences between them of over 0.2 eV (0.87 on average) were 58% off, and 86% had the right sign. So rev-vdW-DF2 missed our pass mark (0.2 eV and 25%, with differences under 50% off and 85% right in sign). RPBE met it. Trends between faces are barely tested. No measured case had a halogen, a precursor or a large ligand, or was on Mo or a silicide.", "A random 162 steps were searched again on PET-MAD alone, about three times as hard and from another seed. In rev-vdW-DF2 its top was over 0.1 eV lower (about 14% of a typical barrier) in 24, and that much higher in 11. Only 10 of the lower ones were converged saddles that lead to the products, and those were at most 0.5 eV lower.", "As a test of the program alone, VASP made r²SCAN+rVV10 single points on the same structures for 1099 steps of smaller fragments without spin. Its barriers differed from our DFT code's by a mean 0.004 eV (0.6% of their mean size), and by at most 0.03."], "outcome": "The top is a saddle that was converged on DFT's forces, with a negative curvature along its mode. DFT relaxations from its two sides gave the structures before and after it. Those could stop at 0.05 eV/Å, so either may be a shelf and no true minimum.", "top_above_the_reactants_eV": {"rev-vdW-DF2": 1.3, "r²SCAN+rVV10": 1.39, "optB88-vdW": 1.36, "RPBE": 1.27, "range": "0.12 eV, 9% of their mean size (0.09 eV without RPBE)"}, "top_above_the_free_molecule_eV": {"rev-vdW-DF2": 0.43, "r²SCAN+rVV10": 0.32, "optB88-vdW": 0.43, "RPBE": 1.21, "range": "0.89 eV, 149% of their mean size (0.11 eV without RPBE)", "signs": "agree"}, "reaction_energy_eV": {"rev-vdW-DF2": 0.84, "r²SCAN+rVV10": 0.71, "optB88-vdW": 0.92, "RPBE": 1.02, "range": "0.31 eV, 36% of their mean size (0.21 eV without RPBE)", "signs": "agree"}, "rates": {"about": "By transition-state theory, at kT/h over the highest in free energy of the top and the two sides, with no tunnelling, diffusion or count of equivalent paths. Where two fragments meet, a constant is per site, and is to be multiplied by both coverages. The adsorbate's atoms vibrate harmonically on a rigid slab, with imaginary modes and those under 50 cm⁻¹ raised to that, which understates the entropy of what is loosely bound.", "°C": [200, 300, 400], "forward": {"rev-vdW-DF2_zero_point_change_to_the_top_eV": -0.21, "rev-vdW-DF2_prefactor_over_the_top_at_300_°C_per_s": "1.3e+13", "log10_rate_constant_per_s": {"rev-vdW-DF2": [1.5, 3.6, 5.1], "r²SCAN+rVV10": [0.5, 2.8, 4.4], "optB88-vdW": [0.8, 3.0, 4.6], "RPBE": [1.8, 3.9, 5.3], "range": [1.3, 1.1, 0.9], "range_without_RPBE": [1.0, 0.8, 0.7]}}, "backward": {"rev-vdW-DF2_zero_point_change_to_the_top_eV": -0.05, "rev-vdW-DF2_prefactor_over_the_top_at_300_°C_per_s": "5.5e+13", "log10_rate_constant_per_s": {"rev-vdW-DF2": [9.3, 10.2, 10.8], "r²SCAN+rVV10": [6.9, 8.1, 9.0], "optB88-vdW": [9.4, 10.2, 10.8], "RPBE": [11.6, 12.0, 12.3], "range": [4.7, 3.9, 3.3], "range_without_RPBE": [2.5, 2.1, 1.8]}}, "from_the_gas": {"about": "Of an ideal gas that is trapped at every collision, and then either leaves or takes this step, on 15 sites a nm².", "collisions_per_site_and_s_at_10_Pa": [12000.0, 11000.0, 10000.0], "log10_chance_per_collision": {"rev-vdW-DF2": [-6.9, -6.2, -5.6], "r²SCAN+rVV10": [-5.7, -5.2, -4.8], "optB88-vdW": [-6.9, -6.2, -5.6], "RPBE": [-15.2, -13.0, -11.4], "range": [9.5, 7.8, 6.6], "range_without_RPBE": [1.2, 1.0, 0.8]}}}, "in_rev-vdW-DF2": {"apart": {"HN(CH3)2*": "N to 1 Cu", "CH3NHCH2*": "C to 1 Cu; N to 1 Cu", "H*": "H to 3 Cu"}, "along_the_path": {"before": {"eV_against_the_top_on_the_structures_mesh": -0.79, "parting_C7–H9_Å": 1.13, "bonded": "no bond to the slab"}, "top": {"eV_against_the_top_on_the_structures_mesh": 0.0, "parting_C7–H9_Å": 2.07, "bonded": "H to 3 Cu"}, "after": {"eV_against_the_top_on_the_structures_mesh": -0.16, "parting_C7–H9_Å": 2.86, "bonded": "C to 1 Cu; H to 3 Cu"}}, "at_the_top": {"bonds_to_the_slab_Å": {"H9–Cu(s)": [1.72, 1.81, 1.81]}, "own_bonds_Å": {"C1–N5": 1.45, "N5–C7": 1.33}, "bader_charge_e": 0.16, "bader_charges_e": {"C1": 0.33, "N5": -1.12, "C7": 0.5}, "work_function_eV": {"clean": 5.02, "with_it": 3.58}, "d_band_centre_of_the_bonded_atoms_when_clean_eV": -2.44, "largest_move_of_a_slab_atom_Å": 0.06, "wavenumbers_cm-1": "75i 44 51 92 126 139 235 394 456 585 670 780 865 945 1025 1069 1091 1214 1317 1393 1420 1424 1445 1538 2807 2998 3057 3060 3174 3337", "structure_Å": "C1 0.00 0.00 3.41; H2 -0.53 -0.67 4.11; H3 0.23 -0.56 2.48; H4 0.94 0.34 3.86; N5 -0.83 1.14 3.10; H6 -0.35 1.95 2.70; C7 -2.12 1.02 2.80; H8 -2.66 0.15 3.16; H9 -2.22 -0.09 1.05; H10 -2.68 1.91 2.52; Cu(s) -3.50 -0.89 0.04; Cu(s) -0.96 -0.89 0.02; Cu(s) -2.23 1.32 0.06"}}, "notes": ["No barrier was sought between the gas and its adsorbed state."], "run_times": ["a search for a fragment's poses with the learned potential PET-MAD (74 atoms): 543 s on 16 vCPUs (AMD EPYC).", "a search for a step's saddles with the learned potential PET-MAD (74 atoms): 1,046 s on 16 vCPUs (AMD EPYC).", "rev-vdW-DF2 search for a saddle and its ends in our DFT code, with the learned potential PET-MAD choosing the steps, 2 runs (74 atoms): 497 to 720 s each on 16 vCPUs (AMD EPYC).", "rev-vdW-DF2 relaxation of a slab in our DFT code (64 atoms): 33 s on 16 vCPUs (AMD EPYC).", "rev-vdW-DF2 single point on a slab in our DFT code, with a search for lower electronic states, 3 runs (64 to 74 atoms): 61 to 362 s each on 16 vCPUs (AMD EPYC, Intel Xeon).", "r²SCAN+rVV10 single point on a slab in our DFT code, with a search for lower electronic states, 2 runs (64 to 74 atoms): 156 to 300 s each on 16 vCPUs (AMD EPYC, Intel Xeon).", "optB88-vdW single point on a slab in our DFT code, with a search for lower electronic states, 2 runs (64 to 74 atoms): 51 to 65 s each on 16 vCPUs (AMD EPYC).", "RPBE single point on a slab in our DFT code, with a search for lower electronic states, 2 runs (64 to 74 atoms): 42 to 91 s each on 16 vCPUs (AMD EPYC).", "searches for saddles and their ends with a learned potential, and not DFT (74 atoms): 12 s on one shared H100.", "rev-vdW-DF2 force constants of an adsorbate by finite differences in our DFT code, 2 runs (74 atoms): 413 to 538 s each on 16 vCPUs (AMD EPYC, Intel Xeon)."]}